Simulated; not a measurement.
{"formula": "Zr3Cu4Ge4", "space_group": "Immm", "property": "optical response and colour of a metal", "method": {"name": "r²SCAN", "program": "dft", "known_error": "In our tests on 21 metals, its reflectance near 633 nm missed the measured one by 4 percentage points in the median, but by 19 to 28 in copper, TiN and AuAl₂, and in an earlier test by 38 in VN."}, "notes": ["The spectrum is that of independent particles, without local fields or spin–orbit coupling. The free electrons' damping isn't calculated, but taken as 0.1 eV. The transitions between bands are smeared by 0.1 eV, and their lifetimes, which would smooth peaks and dips, are left out.", "A reflectance is a flat surface's at normal incidence, and the colour is that of its mirror reflection in daylight. They and ε are means over polarisations. The film is free-standing and has that mean ε, and the sunlight is AM1.5G. The sphere is far smaller than the wavelength, and a value for a range is a mean over photon energy.", "r²SCAN puts the filled d bands of Cu too high, so any transitions from them begin too low, in a true metal by some tenths of an eV.", "The lowest plasmon is taken as the first energy at which ε₁ rises through zero with an ε₂ under 2, or under 5 if that zero is sharp. The strongest peak of energy loss can lie far higher. Over 8 eV ε₁ often grazes zero, so the plasmon can be many eV wide, and another zero could have counted. Its energy hasn't been tested against measurement."], "values": {"unscreened_plasma_energy_of_free_electrons_eV": 3.41, "least_unscreened_plasma_energy_over_polarisations_eV": 3.11, "polarisation_of_plasmon_and_onset": "along b", "lowest_plasmon_eV": 16.87, "interband_onset_eV": null, "reflectance_percent": {"450 nm": 54, "550 nm": 50, "633 nm": 49, "650 nm": 49}, "permittivity_at_633_nm": {"ε1": 11, "ε2": 20}, "interband_ε2": {"0.5 eV": 44, "0.75 eV": 25, "1 eV": 26, "1.25 eV": 19, "1.5 eV": 17, "2 eV": 20, "3 eV": 18, "5 eV": 12}, "colour_CIELAB": {"L*": 76, "a*": 0, "b*": -3, "C*": 3}, "sunlight_absorbed_by_an_opaque_piece_percent": 48, "daylight_through_a_10_nm_film_percent": 20, "width_of_hyperbolic_range_eV": 0.0, "absorption_of_a_small_sphere_in_water_um2_per_um3": {"400 to 700 nm": 10, "700 to 1350 nm": 5.4}, "mean_interband_ε2_from_800_to_2500_nm": 24}, "structure": {"cell": {"a": 3.995, "b": 6.507, "c": 13.293}, "sites": [["Zr", "2a", 0, 0, 0], ["Zr", "4j", 0.5, 0, 0.3753], ["Cu", "8l", 0, 0.308, 0.3293], ["Ge", "4h", 0, 0.1989, 0.5], ["Ge", "4i", 0, 0, 0.2161]], "relaxed_in": "r²SCAN", "starting_structure": "a calculated one, made by putting other elements into a structure from the Materials Project or the Crystallography Open Database and relaxing it with the learned potential PET-OMat"}, "ground_state": {"method": "r²SCAN", "program": "dft", "energy_above_hull_meV_per_atom": 16, "magnetic_order": "none"}, "notes_on_the_results": {"notes": ["The free electrons' plasma energy is 3.41 eV (3.3 along a, 3.8 along b and 3.1 along c). The plasmon is given for light polarised along b, where the crystal conducts best. That polarisation's ε₁ first rises through zero at 1.09 eV, but with an ε₂ of 24 that is too damped to count as a plasmon. The lowest zero that is sharp, or has little loss, is the plasmon at 16.87 eV.", "Up to 8 eV, the mean ε₂ of the transitions between bands has a local peak of 23 at 2.6 eV. For light polarised along b, the ε₂ of the transitions between bands is already over 1 at 0.3 eV, the lowest energy that is looked at, so no onset is given. A clear window, in which it stays under 1 just above the plasmon, is looked for only where the plasmon lies under 5 eV.", "The absorption of a small sphere of it in water has no strong, clear peak between 0.5 and 5 eV, but rises to 43 μm² per μm³ by 5 eV. The sphere's plasmon needs ε₁ near −3.5 and a small ε₂.", "From 3.67 eV to 5.00 eV, ε₁ is negative for one polarisation and positive for another, and that is the widest of several such stretches. But to count as hyperbolic it has to be larger in size than ε₂ in both, and no such range is 0.05 eV wide. Within that stretch it comes nearest at 4.82 eV, where ε is −2.3 + 11i along a, 2.9 + 12i along b and −2.7 + 11i along c."]}, "run_times": {"this_property": ["r²SCAN single point with independent-particle optics (11 atoms, 432 k-points, 153 bands, k·p interpolation between the k-points): 2.6 min on 4 vCPUs (AMD EPYC)."]}}